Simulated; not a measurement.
{"formula": "LiBa2ReN4", "space_group": "P2_1/m", "property": "doping limits", "method": {"name": "r²SCAN supercells of the charged native defects, at one k-point, corrected for their size, and set against HSE06's band edges", "program": "VASP 6.6.1, with our DFT code for the band edges and the permittivity, and pydefect 0.10.1 for the correction", "known_error": "Where two crystals' limits differed by 0.75 eV or more, the one with the lower value had reached the higher measured carrier density in 26 of 26 p-type pairs, mostly against three oxides, and 36 of 47 n-type ones, and in wide gaps the limits can be too hopeful by 0.7 eV or more."}, "notes": ["The limits are from vacancies of Li, Ba, Re and N; the vacancy of a whole ReN₄ ion; interstitial Li, Ba, Re and N; the antisites N on Li, N on Ba, N on Re, Li on N, Ba on N, Ba on Li, Re on N, Re on Li, Re on Ba, Li on Ba and Li on Re. Net charges are in brackets, with any spin. With its electrons paired, each is taken at its usual charges, or, if it has none, at growing charges of both signs, up to one that is too great for it, and beyond 4 only as far as its ions' full charges lead. Unpaired electrons are tried where one of those states has a level for them. A listed state needn't be the defect's stable one anywhere in the gap, and at a high charge may include carriers that the host traps beside it. No molecular ion was calculated as an interstitial. The supercell has 64 atoms, and its images lie 10.1 Å apart. There, at one mean-value k-point, away from Γ, VASP relaxed 189 defect structures with PBEsol, and then, with r²SCAN, each defect's best at each charge that it held. A relaxation stops, often at its first step in the second functional, once it is predicted to gain under 4 meV more in the first or 8 meV in the second, and that gain is counted. One that runs out of steps may have up to 50 meV left. The size correction (after Kumagai and Oba) uses a static permittivity of 12.5 to 14.1 by axis.", "A limit is the Fermi level at which the first of these native defects costs nothing, and says nothing of whether a dopant dissolves or is shallow.", "The remaining notes are on the crystal's structure and ground state.", "The gap in r²SCAN is typically 20 to 30% too narrow, by our tests."], "values": {"host_band_gap_eV": 2.82, "p_type_limit_above_valence_band_eV": 1.01, "n_type_limit_below_conduction_band_eV": -1.03, "growth_for_these_limits": "the best for each doping"}, "structure": {"cell": {"a": 6.54, "b": 6.002, "c": 7.485, "beta": 109.71}, "sites": [["Li", "2e", 0.15, 0.25, 0.3644], ["Ba", "2e", 0.6912, 0.25, 0.4217], ["Ba", "2e", 0.7647, 0.25, 0.946], ["Re", "2e", 0.2073, 0.25, 0.7861], ["N", "2e", 0.3727, 0.25, 0.0337], ["N", "2e", 0.3793, 0.25, 0.6343], ["N", "4f", 0.032, 0.0077, 0.7347]], "relaxed_in": "r²SCAN", "starting_structure": "a calculated one from the Materials Project"}, "ground_state": {"method": "r²SCAN", "program": "our DFT code", "energy_above_hull_meV_per_atom": 0, "magnetic_order": "none"}, "notes_on_the_results": {"notes": ["Aligned by the mean electrostatic potential, HSE06's valence-band top lies 0.46 eV below r²SCAN's, and its conduction-band bottom 0.23 eV above r²SCAN's, whose gap is 2.13 eV with the supercell's settings. These values leave out spin–orbit coupling, which hardly changes the ground state's gap. HSE06 can make a gap this wide too narrow, and both limits too hopeful. In our tests the limits were up to 0.7 eV too hopeful in main-group oxides and nitrides, and the gaps fell shortest in salts, while those of titanates and a tantalate were about right. The chemical potentials are bounded by the crystal's competing phases, calculated in our DFT code with r²SCAN at 0 K, and by N₂ at 1000 K and 1 bar, with free energies from CODATA and the NIST-JANAF tables. Any lower form of its own formula is ignored.", "p-type limit: 1.01 eV, counted from the valence-band top into the gap. With the Fermi level there, the N vacancy (+), the ReN₄ vacancy (4+, spin 1/2) and interstitial Li (+) cost nothing. This is in the growth that favours p-type doping most, with chemical potentials, counted from the elements at 0 K, of −0.81 eV for Li, −0.76 eV for Ba, −1.59 eV for Re and −1.03 eV for N, in equilibrium with N₂ gas at 1000 K and 1 bar.", "In that growth, with the Fermi level at the valence-band top, the formation energies, in the order in which the donors would pin it, are −1.01 eV for the N vacancy (+), −4.04 eV for the ReN₄ vacancy (4+, spin 1/2), −1.01 eV for interstitial Li (+), −4.14 eV for the ReN₄ vacancy (5+), −1.36 eV for Li on N (2+), −2.04 eV for Ba on N (3+), −0.37 eV for Ba on Li (+), −0.45 eV for interstitial Ba (2+), −0.07 eV for N on Re (4+), 0.13 eV for N on Re (3+, spin 1/2), 1.25 eV for Re on N (7+, spin 1/2), 1.36 eV for Re on N (6+, spin 1), 0.91 eV for interstitial N (3+), 2.49 eV for Re on N (8+), 0.69 eV for interstitial N (2+, spin 1/2), 1.46 eV for Re on Li (4+), 2.21 eV for interstitial Re (6+, spin 1/2), 2.80 eV for interstitial Re (7+), 2.11 eV for Re on N (5+, spin 1/2), 1.34 eV for Re on Li (3+, spin 1/2), 1.94 eV for Re on N (4+), 2.56 eV for Re on Ba (5+), 2.50 eV for Re on Ba (4+, spin 1/2), 1.61 eV for N on Re (2+), 2.55 eV for Re on N (3+, spin 1/2), 3.84 eV for N on Li (4+), 3.69 eV for N on Li (3+, spin 1/2), 1.29 eV for interstitial N (+), 2.72 eV for N on Li (2+), 5.47 eV for N on Ba (3+), 3.75 eV for Re on N (2+, spin 1), 6.14 eV for N on Ba (2+, spin 1/2), 3.30 eV for N on Re (+, spin 1/2), 3.60 eV for N on Li (+, spin 1/2), 5.54 eV for Re on N (+, spin 1/2) and 5.81 eV for N on Ba (+). Where a defect costs more at a greater charge, by these energies it never takes that charge with the Fermi level in the gap. For the N vacancy (2+), a lower form of N on Ba (3+), a lower form of Re on N (4+) and a lower form of Re on N (8+) there is only a rough estimate from PBEsol, by which each would pin the Fermi level later. Around the N vacancy (+), its nearest Re (at first 1.80 Å away) moves about 0.3 Å outwards.", "n-type limit: −1.03 eV, counted from the conduction-band bottom into the gap, and so inside the band. Only with the Fermi level there would the Li vacancy (−) cost nothing. This is in the growth that favours n-type doping most, with chemical potentials, counted from the elements at 0 K, of 0.00 eV for Li, 0.00 eV for Ba, 0.00 eV for Re and −2.01 eV for N, in equilibrium with elemental Ba, elemental Li and elemental Re.", "In that growth, with the Fermi level at the conduction-band bottom, the formation energies, in the order in which the acceptors would pin it, are 1.03 eV for the Li vacancy (−), 2.14 eV for the Ba vacancy (2−), 1.32 eV for Li on Ba (−), 8.50 eV for Li on Re (6−), 7.36 eV for Li on Re (5−, spin 1/2), 12.04 eV for the Re vacancy (7−), 5.25 eV for interstitial N (3−), 10.89 eV for the Re vacancy (6−, spin 1/2), 6.09 eV for N on Ba (3−), 9.04 eV for N on Re (4−), 4.59 eV for N on Li (2−), 4.87 eV for interstitial N (2−, spin 1/2), 4.88 eV for Re on N (2−), 8.65 eV for N on Re (3−, spin 1/2), 2.90 eV for interstitial N (−), 6.15 eV for N on Ba (2−, spin 1/2), 7.34 eV for N on Re (2−), 4.52 eV for the Ba vacancy (−, spin 1/2), 4.59 eV for Re on N (−, spin 1/2), 4.96 eV for N on Li (−, spin 1/2), 7.62 eV for N on Ba (−) and 7.77 eV for N on Re (−, spin 1/2). Where a defect costs more at a greater charge, by these energies it never takes that charge with the Fermi level in the gap. Around the Li vacancy (−), its 3 nearest N (at first 1.94 to 2.07 Å away) move about 0.1 Å outwards.", "The N vacancy (3+), Li on N (4+), Li on N (3+), Ba on N (5+), Ba on N (4+), Re on Li (6+) and Re on Li (5+) are left out, since each doesn't hold that charge here, and takes electrons from the valence band or from distant atoms. Ba on N (+), the N vacancy (3−), the N vacancy (−), the N vacancy (2−), N on Li (4−), N on Li (3−), N on Ba (5−), N on Ba (4−), N on Re (6−), N on Re (5−), Li on N (2−), Li on N (−), Ba on N (−), Re on N (4−) and Re on N (3−) are left out, since each doesn't hold that charge here, and gives electrons to the conduction band or to distant atoms. Whether a defect holds a charge was tested only in PBEsol or r²SCAN, so a state that is left out might be held with the Fermi level between r²SCAN's band edge and HSE06's. The n-type limit lies beyond r²SCAN's own band edge, so such a state could pin the Fermi level sooner. A hole or an electron in a wide orbital that is made of a band's own states is taken to move with that band's edge from r²SCAN to HSE06. The formation energies above include that change, which is 0.46 eV for the Ba vacancy (−, spin 1/2). Far inside a band, a charge state that wasn't calculated can form first. So may one that the defect doesn't hold at the band's edge. Such a limit can therefore be too hopeful, by up to about 1 eV."]}, "run_times": {"this_property": ["Our DFT code, r²SCAN single point (16 atoms, 36 k-points): 10 s on 4 vCPUs (AMD EPYC).", "Our DFT code, HSE06 single point with band energies (16 atoms, 36 k-points, bands at 2 k-points): 1.7 min on 16 vCPUs (AMD EPYC).", "Our DFT code, r²SCAN single point with band energies (16 atoms, 80 k-points, bands at 4 k-points): 13 s on 4 vCPUs (AMD EPYC).", "Our DFT code, r²SCAN DFPT Γ-point phonons, permittivity and Born charges with their ground state (16 atoms, 60 k-points, further k-points of its own for the field's response): 42 s on 16 vCPUs (AMD EPYC).", "pydefect, finite-size charge corrections, 250 runs: 2 to 3 s each on 4 vCPUs, summing to 8.5 min.", "Its runs, timed or not, include those on the perfect crystal, and any on an element, but not those behind its hull of competing phases."]}}